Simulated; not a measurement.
{"formula": "K2(H6TeO6)(SeO4)", "space_group": "C2/c", "property": "refractive index and optical absorption", "method": {"name": "r²SCAN by independent particles, moved to HSE06's gap, without excitons, local fields, phonons or spin–orbit coupling", "program": "dft", "known_error": "In our tests on 54 crystals with direct gaps over 1.2 eV, it missed the refractive index measured below the gap by 3% on average, while Abbe numbers were about a quarter too high, and absorption near the edge was often only half the measured."}, "notes": ["If p, d or f levels of Te form a band edge, spin–orbit coupling mixes them, which can brighten a weak or forbidden transition, though not one that parity forbids, and can shrink the spread between polarisations.", "The remaining notes are on the crystal's structure and ground state.", "The gap in r²SCAN is typically 20 to 30% too narrow, by our tests."], "values": {"refractive_index_at_long_wavelengths": 1.59, "electronic_permittivity": 2.52, "refractive_index_at_589_nm": 1.6, "refractive_index_at_589_nm_by_polarisation": {"along b": 1.59, "nearly perpendicular to the ab plane": 1.6, "at 6° from a": 1.61}, "birefringence_at_long_wavelengths": 0.011, "birefringence_at_589_nm": 0.011, "abbe_number": 59, "onset_of_direct_absorption_at_1_per_μm_eV": 6.05, "onset_above_band_gap_eV": 0.34, "onset_of_direct_absorption_at_10_per_μm_eV": 6.87, "direct_absorption_at_589_nm_per_μm": 0, "efficiency_of_an_ideal_solar_cell_0.5_μm_thick_by_direct_absorption_percent": 0.0}, "structure": {"cell": {"a": 11.575, "b": 6.424, "c": 13.758, "beta": 106}, "sites": [["K", "8f", 0.1512, 0.196, 0.6395], ["H", "8f", 0.0952, 0.4823, 0.4326], ["H", "8f", 0.1059, 0.0152, 0.8926], ["H", "8f", 0.1616, 0.3007, 0.1399], ["Te", "4c", 0.25, 0.25, 0], ["Se", "4e", 0, 0.2876, 0.25], ["O", "8f", 0.034, 0.4342, 0.1629], ["O", "8f", 0.0982, 0.1114, 0.9473], ["O", "8f", 0.1175, 0.1405, 0.3], ["O", "8f", 0.1713, 0.4834, 0.4873], ["O", "8f", 0.2325, 0.2207, 0.1352]], "relaxed_in": "r²SCAN", "starting_structure": "a measured one from the Crystallography Open Database"}, "ground_state": {"method": "r²SCAN", "program": "dft", "energy_above_hull_meV_per_atom": 0, "magnetic_order": "none"}, "notes_on_the_results": {"notes": ["Every transition is moved up by 1.23 eV, which makes the least direct gap 5.78 eV, as in HSE06. The band gap in HSE06 is 5.71 eV, and without phonons nothing is absorbed between the two.", "The transition across r²SCAN's least direct gap, at Γ, is weak: its Kane energy 2|p|²/m is 0.12 eV, as a mean over polarisations. That is summed over the 2 transitions within about 0.03 eV of the lowest. The first transition at that point whose mean Kane energy is 1 eV or more lies 0.65 eV higher.", "Some polarisation reaches 1 per μm at 5.95 eV, and at 6.25 eV all of them do, a spread of 0.30 eV. The first polarisation lies at 32° from c and the last at 11° from a, 85° apart.", "Up to 13 eV, the mean ε₂, smoothed by 0.1 eV, has 5 peaks, of which the lowest in energy and the most prominent are 1.5 at 7.2 eV, 2.2 at 8.4 eV, 2.6 at 10.1 eV and 3.1 at 11.6 eV.", "The onsets share the error of HSE06's gap. In our tests on crystals other than halides to which it gave 4 to 6 eV, HSE06 missed 14 measured band gaps by 0.4 eV on average, nearly always too narrow, and 28 edges of absorption by as much, either way."]}, "run_times": {"this_property": ["HSE06 single point with band energies (40 atoms, 15 k-points, bands at 5 k-points): 37 s on 16 vCPUs (AMD EPYC).", "r²SCAN single point with independent-particle optics, 2 runs (40 atoms, 50 k-points): 19 s (1 k-point for the optics, 71 empty bands) and 6.4 min (110 empty bands, k·p interpolation between the k-points) on 16 vCPUs (AMD EPYC).", "Together these used 2.0 vCPU-hours."]}}